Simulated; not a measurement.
{"formula": "MgIn2O4", "space_group": "Fd-3m", "property": "spin–orbit splittings at the band edges", "method": {"name": "r²SCAN with spin–orbit coupling", "program": "dft", "known_error": "In our tests on 11 semiconductors with no atom heavier than tellurium, r²SCAN's split-off energies were typically 5% under the measured ones (in Carrier and Wei, arXiv:cond-mat/0403409), while its gaps are usually too narrow, and its spin splittings have had only one test against measurement (Sakano et al., arXiv:1205.3005)."}, "notes": ["The bands, and so the gap, were made self-consistent with spin–orbit coupling, with no atom moved.", "The crystal has an inversion, which with time reversal keeps every level twofold, so no band's spins are split.", "The remaining notes are on the crystal's structure and ground state.", "The gap in r²SCAN is typically 20 to 30% too narrow, by our tests."], "caution": "The crystal's structure or ground state is in some doubt; see the notes after the results.", "values": {"r²SCAN_gap_without_the_coupling_eV": 2.6, "r²SCAN_gap_with_the_coupling_eV": 2.6, "valence_top_at": "Γ", "conduction_bottom_at": "Γ", "valence_spin_splitting_meV": 0, "valence_spin_splitting_coefficient_α_eV_Å": 0, "conduction_spin_splitting_meV": 0, "conduction_spin_splitting_coefficient_α_eV_Å": 0}, "structure": {"origin_choice": 2, "cell": {"a": 8.944}, "sites": [["Mg", "8a", 0.125, 0.125, 0.125], ["In", "16d", 0.5, 0.5, 0.5], ["O", "32e", 0.2561, 0.2561, 0.2561]], "relaxed_in": "r²SCAN", "starting_structure": "a calculated one from the Alexandria database"}, "ground_state": {"method": "r²SCAN", "program": "dft", "energy_above_hull_meV_per_atom": 39, "magnetic_order": "none"}, "notes_on_the_results": {"notes": ["Without the coupling, the valence edge at Γ is a threefold level. With it, the second pair of levels there lies under 1 meV lower than the first, and the third 1.5 meV lower. The closest fit to one threefold level has a split-off energy of 1.4 meV. That doesn't count as a value, since without the coupling another level lies only 66 meV beyond it, and may be among those pairs.", "Without the coupling, the conduction edge isn't a threefold level that lies clear of the other bands, so it gets no split-off energy.", "The remaining notes are on the crystal's structure and ground state.", "Another structure of this formula, one from the Materials Project in space group Imma, lies 6 meV per atom below the crystal."]}, "run_times": {"this_property": ["r²SCAN+SOC single point with band energies (14 atoms, 4×4×4 k-mesh, with a search for the band edges over many further k-points): 8 s on 16 vCPUs (AMD EPYC)."]}}